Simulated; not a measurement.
{"formula": "Hf4AlGe", "space_group": "P4/mcc", "property": "plasma frequency and Fermi velocity", "method": {"name": "r²SCAN", "program": "The DFT code and BoltzTraP2 26.3.1", "known_error": "In our tests on 28 metals, its plasma frequencies missed the measured ones by 13% in the median and were mostly too high, most of all in the magnets Fe and FeSn, at 1.7 and 2.6 times the measured."}, "notes": ["BoltzTraP2 interpolated the bands from 1452 irreducible k-points. The sums over the Fermi surface are at 300 K, without spin–orbit coupling. The plasma frequency is Drude's, unscreened. All electrons are taken to have one mean free path λ, which isn't calculated. Correlations that make electrons heavier are left out."], "structure": {"cell": {"a": 6.69, "c": 5.283}, "sites": [["Hf", "8m", 0.1558, 0.3489, 0], ["Al", "2a", 0, 0, 0.25], ["Ge", "2c", 0.5, 0.5, 0.25]], "relaxed_in": "r²SCAN", "starting_structure": "a calculated one from the Alexandria database"}, "values": {"plasma_frequency_eV": 3.36, "rms_fermi_velocity_1e5_m_per_s": 3.74, "resistivity_times_mean_free_path_1e-16_ohm_m2": 17.5, "lowest_plasma_frequency_eV": 2.91, "highest_plasma_frequency_eV": 4.12, "resistivity_times_mean_free_path_along_best_axis_1e-16_ohm_m2": 11.4, "resistivity_times_mean_free_path_along_worst_axis_1e-16_ohm_m2": 23.9}, "ground_state": {"method": "r²SCAN", "program": "dft", "energy_above_hull_meV_per_atom": 23, "magnetic_order": "none"}, "notes_on_the_results": {"notes": ["The plasma frequency is 2.91 eV in the ab plane and 4.12 along c, with a root mean square of 3.36. On their own k-mesh, these sums have 0.61 states per eV and atom at the Fermi level.", "The resistivity times λ is 23.9 × 10⁻¹⁶ Ω m² in the ab plane and 11.4 along c, with a harmonic mean of 17.5.", "The remaining notes are on the crystal's structure and ground state.", "The crystal lies 23 meV per atom above another structure of this formula, one built by analogy with a form of Hf₄GaGe, in space group I422."]}, "run_times": {"this_property": ["r²SCAN single point with band energies (12 atoms, 180 k-points, bands at 42 k-points): 29 s on 4 vCPUs (AMD EPYC).", "r²SCAN single point with band energies, 8 runs (12 atoms, 180 k-points): from 10 s (bands at 100 k-points) to 67 s (bands at 1,452 k-points) on 16 vCPUs, summing to 4.3 min.", "BoltzTraP2, band interpolation and Boltzmann transport, 5 runs (12 atoms, 10 bands): from 3 s (42 irreducible k-points) to 19 s (1,452 irreducible k-points) on 4 vCPUs (AMD EPYC), summing to 38 s.", "Together these used 73 vCPU-minutes."]}}